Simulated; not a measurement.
{"defect": "interstitial H", "place": "0.2 Å into the Ge from interface 1, the upper (001) face of Ge under HfO₂", "stack": "HfO₂ on Ge(001)", "series": ["interstitial H in a stack of HfO₂ on Ge(001), by its depth at interface 1, the upper (001) face of Ge under HfO₂"], "model": "The clean cell has 215 atoms and is 11.4 × 11.4 Å in the plane. It repeats 15 Å of Ge and 13 Å of amorphous HfO₂, with no vacuum. The cell is a periodic stack of 15 Å of Ge(001), at its own r²SCAN lattice in the plane, and 13 Å of amorphous HfO₂, of about 10.0 g/cm³. The channel's two faces have 24 Ge–O and 4 Ge–H bonds, and 2 Ge–Ge between their own atoms. The film has just enough oxygen to close every shell. The learned potentials NEP89 and PET-MAD melted the film and cooled it over about 160 ps, with restraints that kept the faces' chosen bonds, the layers and a small dipole, and kept it from crystallising. It was chosen from several such quenches for a clean gap and a weak field in the channel, in r²SCAN. r²SCAN made and undid 12 defects in it, to let it settle, and relaxed its atoms and its period. A real interface has many local structures, and this is only one model.", "method": "Plane-wave PAW DFT in our DFT code, with waves that fade out about a cutoff of 510 eV and end at 561, the one k-point (¼, ¼, ¼) and 0.01 eV of Gaussian smearing. The meta-GGA r²SCAN and the screened hybrid HSE06 each relaxed all the atoms, at a fixed lattice. The learned potential PET-MAD, which knows no charge, relaxed 68 starts near this site and proposed 26 forms. Rough neutral single points, and then the relaxed states' orbitals, suggested which charges could be stable with the Fermi level between about -1.6 and 2.5 eV on HSE06's scale below. No charge past ±4 was tried, nor past ±2 in a cell that differs from the clean one only by an O atom or an added H. r²SCAN relaxed the likeliest forms, and some that were built by rule, with the charge +1, 0 or −1. In each charge that it held, it also relaxed any new form among the lowest two that another learned potential found from those forms and 32 or more distortions. That search had two rounds, whose starts and forms are counted together, repeats included. The second had more and other distortions, and handed up to twice as many forms to r²SCAN. In the end each charge's Gaussian was moved across the layers from the defect's centre, by its fitted dipole over that charge and by 4 Å at most. The dipole was fitted again there, and that correction is the one used unless it gave a lower energy. The forms were then ranked again. HSE06 relaxed the lowest of them and further starts, with the charge +1, 0 or −1. Each charge's lowest state was then solved again, in every functional, with a free spin and a search for lower electronic states. A charge counts only if it stays at the defect. Its periodic images are removed by this study's own solution of Komsa and Pasquarello's model, with a Gaussian charge and a fitted dipole between layers of calculated permittivity, lined up at the far atoms. As a check, HSE06 relaxed each state again in a cell of twice the area, without that search. A layer's band edges are calculated apart, in the same functional on a k-mesh, and lined up by the potential at its inner atoms. They are the bulk material's, and lack a thin layer's confinement, though a monolayer's are those of the lone sheet. A crystal's have r²SCAN's shift from spin–orbit coupling, which nothing else has, and a glass's lie in the tails of its bands. No energy has vibrations or temperature.", "known_errors": "Against 10 measured levels of dangling bonds at Si and SiC under SiO₂, HSE06 was 0.58 eV off on average (28% of the gap). That failed our check, as it did no better between like cases than predicting no change. On Si its +1/0 levels were on average 0.31 eV too low (28%), and its 0/−1 levels 0.13 eV too high (12%). On SiC those of a C adatom over a second-layer C, which may not be the measured centre, were 2.01 eV too high (62%). Against 46 measured levels of main-group defects in bulk crystals, placed in the middle of such stacks' channels, HSE06 gave a value for 43, and was 0.13 eV off on average (7% of the gap). That missed our marks, but beat predicting no change between like cases. Against 24 measured levels of transition metals placed likewise, HSE06 was 0.18 eV off on average (13% of the gap). That passed our check. Against 9 measured levels in insulators, which are less surely assigned, HSE06 gave a value for 7, and was 0.54 eV off on average (8% of the insulator's calculated gap), mostly too low. That missed our marks, but beat predicting no change between like cases. Against 36 measured valence offsets at insulators, HSE06 was 0.73 eV off on average (36% of their size), mostly too low. That missed our marks, but beat predicting no change between like cases. HSE06's isotropic hyperfine couplings were a median of 22% from 9 measured ones. That missed our marks, but beat predicting no change between like cases. This stack's HSE06 barrier for holes from Ge into amorphous HfO₂, as a mean over its interfaces, is 0.86 eV (32%) under the median of 6 laboratories' measurements, which span 0.6 eV. This stack's HSE06 barrier for electrons from Ge into amorphous HfO₂, as a mean over its interfaces, is 1.05 eV (53%) over the median of 3 laboratories' measurements. A 4×4 k-mesh moved r²SCAN's formation energies of seven defects by up to 0.03 eV (about 1%) in a stack on Si that is 12 Å wide, and a Si vacancy's by 0.18 eV (about 5%) in one of 11 Å. The search for forms had one round unless the method says two, and it can miss a lower one, above all in a glass. After one round, a harder search put some charge over 0.1 eV lower in r²SCAN in 18 of 70 random defects, by 0.55 eV on average (19% of those formation energies) and up to 1.3. After two, a third round did so in 8 of 50 others, by 0.47 eV on average (23% of those formation energies) and up to 1.0. A state with fewer than two unpaired electrons had our DFT code's light search for lower electronic states, and its standard one lowered none of 180 such states. In 139 defects, VASP's r²SCAN levels on the same structures differed by 0.02 eV on average (0.8% of the first layer's HSE06 gap).", "notes": ["In HSE06's charge 0 the defect's rebonding has left Ge86 short of a bond, about 5 Å away and 0.6 Å into the Ge from interface 1, the upper (001) face of Ge under HfO₂. In charge 0 an unpaired electron is centred there. A carrier on such an atom counts as staying at the defect, but the place given doesn't follow it there.", "In HSE06's charge −1 the H is no atom or hydride, but still a proton on an anion, and each electron beyond charge +1 lies on the stack's own atoms beside it.", "At a level outside the gap of Ge, one of the two charges would in time give its carrier to those bands. It stays at the defect here, since this thin cell's gap is wider or its own atoms hold it.", "In the cell of twice the area, the stack rearranged far from the defect in charge +1, so that gives no check."], "conventions": "Edges, levels and orbitals count from each functional's own valence edge of Ge, where that layer comes nearest to the defect. A formation energy has the Fermi level there, and exchanges atoms with H₂ molecules. Atoms keep their numbers in the clean stack. The near atoms' places count from the defect's centre, with z across the layers. Each is at its periodic image nearest that, so a bond may cross the cell's edge. An IAO charge is an atom's charge in our DFT code's intrinsic atomic orbitals. A distortion includes any shift of whole layers against each other, which so small a cell can exaggerate.", "band_edges_eV": {"r²SCAN": {"Ge": {"valence": 0.0, "conduction": 0.26}, "amorphous HfO₂": {"valence": -1.35}}, "G₀W₀ from HSE06, in the bulk crystal, on HSE06's scale, with no like correction to the defect's levels": {"known_error": "G₀W₀'s edges aren't shown to be better than the hybrids'.", "Ge": {"valence": -0.51, "conduction": 0.27}}}, "lowest held charges as the Fermi level rises through the gap of Ge": {"r²SCAN": ["+1"]}, "charge_transition_levels": [{"charges": "+1/0", "against Ge": {"over the conduction edge": ["HSE06", "HISS", "TASK", "r²SCAN"]}}, {"charges": "+1/−1", "eV": {"r²SCAN": 0.85}, "against Ge": {"over the conduction edge": ["HSE06", "HISS", "TASK", "r²SCAN"]}}, {"charges": "0/−1", "against Ge": {"under the valence edge": ["HSE06", "HISS", "TASK", "r²SCAN"]}}], "agreement_of_the_functionals": {"formation_energies_of_one_sign": "3 of 3"}, "run_times": ["r²SCAN relaxation in our DFT code (215 atoms): 202 s on 16 vCPUs (AMD EPYC).", "search of the defect's forms with the learned potential PET-MAD, 2 runs (216 atoms): 369 to 632 s each on 16 vCPUs (AMD EPYC).", "r²SCAN single point with a search for lower states in our DFT code (215 atoms): 225 s on 32 vCPUs (AMD EPYC).", "r²SCAN rough single points on the proposed forms in our DFT code, 5 runs (216 atoms): 84 to 316 s each on 16 vCPUs (AMD EPYC 9755, Intel Xeon 6975P-C).", "r²SCAN relaxation in our DFT code, 30 runs (215 to 216 atoms): 15 to 48 s each on one H100.", "relaxations with a learned potential, and not DFT, 4 runs (216 atoms): 10 to 21 s each on one shared H100.", "r²SCAN single point with a search for lower states in our DFT code, 5 runs (216 atoms): 19 to 21 s each on one H100.", "HSE06 relaxation in our DFT code (215 atoms): 27 s on one H200.", "HSE06 single point with a search for lower states in our DFT code (215 atoms): 64 s on one H200.", "HSE06 relaxation in our DFT code, 9 runs (216 to 431 atoms): 24 to 136 s each on one H100.", "HSE06 single point with a search for lower states in our DFT code, 7 runs (216 atoms): 67 to 106 s each on one H100.", "HISS single point with a search for lower states in our DFT code, 3 runs (216 atoms): 85 to 97 s each on one H100.", "HISS single point with a search for lower states in our DFT code (215 atoms): 97 s on one H200.", "TASK single point with a search for lower states in our DFT code, 3 runs (216 atoms): 19 to 22 s each on one H100.", "TASK single point with a search for lower states in our DFT code (215 atoms): 187 s on 32 vCPUs (AMD EPYC)."]}